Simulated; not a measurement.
{"material": "amorphous SiO₂/largely crystalline HfO₂ with an oxide layer of 75% Ba and 25% Yb", "family": "dipole layers between amorphous silica and largely crystalline hafnia", "design": {"dopant": "Yb", "codopant": "Ba", "share": 75}, "added_cations_1e14_per_cm2": {"Ba": 5.44, "Yb": 1.81}, "method": "Learned potentials made this structure. NEP89 quenched the two films, and PET-MAD relaxed them, and then, with every mass set to 25 u, melted the middle of the stack at 5000 K, held it at 3200 K for 4.5 ps, cooled it to 1400 K in 9 ps and then to 100 K, and relaxed it. r²SCAN in VASP at 420 eV (PAW, Γ point, dipole correction) then relaxed it for up to 12 steps, towards 0.12 eV/Å. Atoms tagged 0 stayed where the potentials put them, and those tagged 2 moved as one body. A threshold shift is the vacuum step of a blank, which is the same stack with a layer of HfO₂, less this stack's. The learned potential is poor for open 4f shells, so it melted Lu in place of Yb, and only the DFT relaxation tells the two apart. There Yb is trivalent, with its 4f electrons held in the core, so their levels are left out of the gap. Our DFT code has no PAW file of Eu, Gd or Yb with 4f in the core, so VASP calculated these cells. The undoped ones are our DFT code's.", "check_against_measurements": "This method missed its check: for six elements, differences between mean shifts were 0.32 V off, where 0.25 was allowed and predicting no change gives 0.44. That supports a large change's direction, and not its size. The other quantities are unchecked. No measured shift was compared for Ba. No measured shift was compared for Yb.", "limits": "There is no silicon channel, gate metal or fixed charge, and the layer was put at the interface by hand. The potentials have no explicit long-range electrostatics. PET-MAD's energies favour large dipoles more than r²SCAN's do, so it probably exaggerates differences between layers. The slab's free faces can set its gap. The melt's height is fixed by an assumed volume for each oxide, which the added thickness mostly repeats.", "note": "This is one small glass. Its step scatters from glass to glass by 0.6 to 1.2 V, depending on the layer, so only the mean of many is a prediction. A state's shares are of its weight inside VASP's PAW spheres, and another division would give other shares.", "zero_of_the_shifts": "The blank only adds HfO₂ to HfO₂, which should shift nothing, yet its vacuum step lies 0.26 ± 0.05 V from that of the stack with no layer, for an unknown cause. So the zero of these shifts is unsure by about that much, and those from the blank were mostly more negative than the measured ones.", "threshold_shift_of_all_cells_V": {"mean": -1.179, "standard_error": 0.086, "cells": 127, "mean_from_the_stack_with_no_layer": -0.911}, "r2SCAN": {"vacuum_step_hafnia_less_silica_eV": -0.573, "slab_gap_eV": 2.93, "highest_filled_state_shares": {"O": 0.85, "Si": 0.0, "Hf": 0.04, "Ba": 0.08, "Yb": 0.03}, "lowest_empty_state_shares": {"O": 0.33, "Si": 0.05, "Hf": 0.41, "Ba": 0.17, "Yb": 0.03}, "threshold_shift_V": -1.071, "largest_force_left_eV_per_angstrom": 0.571, "dopants": {"Ba": {"effective_coordination_number": 4.86, "oxygen_bond_angstrom": 2.652, "share_of_its_oxygens_on_Si": 0.33, "share_of_its_oxygens_on_Hf": 0.52}, "Yb": {"effective_coordination_number": 4.63, "oxygen_bond_angstrom": 2.16, "share_of_its_oxygens_on_Si": 0.5, "share_of_its_oxygens_on_Hf": 0.2}}, "Si_O_Si_bridges": 45, "oxygens_on_one_Si": 6, "O_O_bonds": 0}, "structure_from_the_learned_potentials": {"cell_angstrom": [10.5, 10.5, 29.0], "elements": "O Si Si O O Si Si O O Si O O Si O O O O O Si O O O O O O O O O Si O O Si O O O Si Si O O O Si O O O Si O O Si O O Si Si Si O Si O O O O Si O O Si Si Si O Si Si O O O O O O Hf O Hf Hf O O O O Hf Hf O Hf O O O O O O Hf Hf O O Hf Hf O O Hf O O Hf Hf O O O O Hf Hf O O Hf O O Hf O O O O O Hf O O Hf O Hf O Hf O O O O Hf O O O Hf O O O O Hf O Ba O O O Yb O O Ba Ba Ba O Yb O Ba O Ba", "tags": "01110100000101101000111101010101000000001111011110100011100101011101100111221122212122111222121122112212222111121121112212121211122222121122112111111111111111111", "positions_angstrom": [[0.079, 10.281, 7.424], [6.87, 1.587, 12.983], [5.769, 6.162, 9.573], [1.136, 3.542, 9.566], [1.404, 2.57, 7.22], [6.821, 3.353, 8.896], [5.028, 10.358, 6.788], [2.867, 2.865, 5.11], [10.083, 4.404, 7.444], [9.795, 4.608, 5.832], [2.537, 8.238, 8.192], [7.999, 2.978, 9.848], [1.362, 2.436, 5.598], [8.424, 7.345, 10.74], [4.556, 0.567, 10.791], [9.0, 10.304, 5.265], [6.4, 7.548, 9.003], [5.268, 10.115, 8.367], [1.043, 3.939, 8.02], [8.203, 4.44, 5.481], [8.679, 9.107, 8.78], [5.716, 6.31, 11.225], [0.455, 2.161, 11.704], [0.805, 8.91, 9.997], [4.459, 1.349, 6.485], [10.132, 10.065, 12.056], [0.972, 0.906, 5.208], [4.403, 8.574, 10.684], [0.024, 10.211, 5.786], [1.272, 4.686, 11.864], [4.045, 9.175, 6.255], [4.701, 2.214, 10.862], [6.815, 3.069, 7.264], [0.403, 8.743, 5.265], [2.076, 5.134, 7.625], [9.358, 0.05, 8.476], [3.682, 5.298, 7.847], [0.218, 3.483, 5.072], [10.279, 6.094, 5.382], [7.656, 1.917, 5.145], [4.542, 7.311, 11.779], [0.708, 7.403, 12.164], [7.187, 2.386, 14.365], [3.129, 2.759, 11.253], [0.621, 7.326, 6.005], [4.225, 5.621, 9.333], [6.126, 0.218, 13.363], [5.268, 9.794, 9.964], [6.793, 9.602, 10.463], [2.228, 7.192, 5.795], [0.836, 9.016, 11.641], [4.264, 2.882, 5.956], [7.805, 0.562, 6.01], [8.265, 0.832, 7.555], [9.724, 1.033, 11.427], [5.335, 2.777, 9.509], [6.719, 5.0, 9.053], [6.435, 10.212, 6.006], [4.238, 3.925, 7.213], [1.614, 6.258, 11.404], [4.31, 6.599, 7.093], [1.279, 6.419, 9.824], [3.308, 7.849, 6.803], [1.531, 3.223, 11.077], [1.142, 7.77, 8.88], [9.73, 0.844, 9.822], [7.058, 3.302, 5.693], [7.673, 8.342, 9.795], [3.154, 6.472, 11.768], [5.545, 3.432, 5.076], [0.199, 7.421, 7.59], [8.355, 1.481, 12.209], [9.791, 7.318, 20.299], [4.61, 9.044, 18.248], [4.268, 3.783, 22.402], [0.387, 3.786, 23.877], [5.97, 9.038, 19.802], [3.301, 7.332, 18.66], [5.684, 5.538, 21.92], [3.154, 5.533, 22.115], [2.828, 0.282, 23.925], [8.706, 0.244, 16.431], [6.932, 2.032, 23.503], [0.718, 5.551, 19.76], [8.406, 5.533, 22.115], [6.933, 9.031, 23.503], [2.229, 1.954, 18.192], [9.806, 0.242, 20.21], [8.669, 3.915, 16.545], [8.078, 7.281, 23.927], [5.637, 3.786, 23.875], [5.681, 2.036, 21.918], [3.306, 3.927, 18.237], [1.683, 9.03, 23.504], [2.113, 9.096, 18.137], [9.885, 8.954, 18.256], [1.683, 5.532, 23.505], [4.27, 7.283, 22.404], [7.348, 8.96, 18.196], [1.827, 0.288, 20.096], [1.683, 2.032, 23.503], [0.387, 0.286, 23.876], [5.706, 2.496, 12.14], [9.52, 3.783, 22.403], [9.519, 7.284, 22.403], [0.386, 7.287, 23.879], [0.432, 2.037, 21.919], [9.87, 5.696, 18.254], [7.069, 0.265, 19.954], [8.518, 7.31, 18.736], [5.932, 5.517, 19.767], [3.155, 9.032, 22.115], [4.619, 5.736, 18.241], [8.563, 3.797, 18.556], [8.078, 0.282, 23.926], [1.809, 3.84, 19.825], [8.594, 0.27, 18.494], [7.06, 3.795, 19.969], [2.828, 7.28, 23.927], [3.154, 2.034, 22.114], [7.057, 7.288, 20.134], [8.405, 9.033, 22.115], [3.322, 0.278, 18.71], [2.829, 3.782, 23.928], [1.824, 7.324, 20.04], [9.519, 0.284, 22.402], [4.519, 7.323, 20.271], [5.964, 2.017, 19.71], [4.544, 0.248, 20.307], [4.268, 0.284, 22.402], [5.636, 0.287, 23.876], [0.434, 5.537, 21.92], [8.405, 2.034, 22.113], [5.636, 7.286, 23.878], [0.686, 9.07, 19.804], [0.433, 9.036, 21.919], [2.111, 5.683, 18.103], [3.494, 0.133, 14.912], [6.934, 5.532, 23.504], [5.684, 9.036, 21.92], [7.35, 5.637, 18.213], [9.821, 3.835, 20.219], [8.079, 3.782, 23.927], [0.766, 2.078, 19.756], [0.459, 2.058, 15.064], [0.911, 10.157, 15.847], [4.797, 1.587, 18.112], [9.916, 2.033, 18.274], [4.78, 7.925, 13.225], [4.106, 9.91, 13.042], [4.55, 3.737, 20.006], [2.144, 9.606, 12.324], [2.831, 2.553, 14.485], [10.431, 5.35, 15.477], [8.483, 5.032, 11.556], [8.536, 5.412, 14.149], [8.976, 2.118, 15.585], [3.711, 3.831, 16.34], [5.942, 0.034, 16.104], [7.408, 2.038, 18.182], [6.531, 4.91, 15.461]]}, "structure_after_r2SCAN": {"cell_angstrom": [10.5, 10.5, 29.0], "elements": "O Si Si O O Si Si O O Si O O Si O O O O O Si O O O O O O O O O Si O O Si O O O Si Si O O O Si O O O Si O O Si O O Si Si Si O Si O O O O Si O O Si Si Si O Si Si O O O O O O Hf O Hf Hf O O O O Hf Hf O Hf O O O O O O Hf Hf O O Hf Hf O O Hf O O Hf Hf O O O O Hf Hf O O Hf O O Hf O O O O O Hf O O Hf O Hf O Hf O O O O Hf O O O Hf O O O O Hf O Ba O O O Yb O O Ba Ba Ba O Yb O Ba O Ba", "tags": "01110100000101101000111101010101000000001111011110100011100101011101100111221122212122111222121122112212222111121121112212121211122222121122112111111111111111111", "positions_angstrom": [[0.079, 10.281, 7.424], [6.908, 1.77, 12.747], [5.81, 6.121, 9.608], [1.079, 3.598, 9.577], [1.404, 2.57, 7.22], [6.76, 3.286, 8.873], [5.028, 10.358, 6.788], [2.867, 2.865, 5.11], [10.083, 4.404, 7.444], [9.795, 4.608, 5.832], [2.537, 8.238, 8.192], [7.909, 2.779, 9.794], [1.362, 2.436, 5.598], [8.491, 7.407, 10.786], [4.54, 0.582, 10.733], [9.0, 10.304, 5.265], [6.46, 7.491, 9.015], [5.268, 10.115, 8.367], [1.043, 3.939, 8.02], [8.203, 4.44, 5.481], [8.694, 9.101, 8.764], [5.744, 6.308, 11.242], [0.517, 2.161, 11.619], [0.874, 8.939, 10.028], [4.459, 1.349, 6.485], [10.194, 10.106, 12.075], [0.972, 0.906, 5.208], [4.43, 8.584, 10.667], [0.024, 10.211, 5.786], [1.393, 4.736, 11.824], [4.045, 9.175, 6.255], [4.673, 2.225, 10.733], [6.815, 3.069, 7.264], [0.403, 8.743, 5.265], [2.076, 5.134, 7.625], [9.358, 0.05, 8.476], [3.682, 5.298, 7.847], [0.218, 3.483, 5.072], [10.279, 6.094, 5.382], [7.656, 1.917, 5.145], [4.622, 7.357, 11.79], [0.791, 7.436, 12.187], [7.117, 2.58, 14.107], [3.148, 2.783, 11.14], [0.621, 7.326, 6.005], [4.257, 5.603, 9.329], [6.258, 0.326, 12.988], [5.285, 9.803, 9.953], [6.812, 9.606, 10.426], [2.228, 7.192, 5.795], [0.91, 9.058, 11.674], [4.264, 2.882, 5.956], [7.805, 0.562, 6.01], [8.265, 0.832, 7.555], [9.8, 1.055, 11.388], [5.246, 2.739, 9.342], [6.747, 4.931, 9.109], [6.435, 10.212, 6.006], [4.238, 3.925, 7.213], [1.699, 6.308, 11.388], [4.31, 6.599, 7.093], [1.304, 6.45, 9.823], [3.308, 7.849, 6.803], [1.571, 3.257, 11.072], [1.141, 7.802, 8.883], [9.79, 0.83, 9.799], [7.058, 3.302, 5.693], [7.703, 8.335, 9.802], [3.218, 6.536, 11.806], [5.545, 3.432, 5.076], [0.199, 7.421, 7.59], [8.492, 1.623, 12.177], [10.432, 7.847, 19.48], [5.229, 9.542, 17.49], [4.909, 4.316, 21.58], [1.027, 4.319, 23.055], [6.598, 9.543, 19.023], [3.91, 7.869, 17.887], [6.324, 6.071, 21.097], [3.795, 6.066, 21.292], [3.469, 0.815, 23.103], [9.262, 0.845, 15.675], [7.573, 2.565, 22.681], [1.338, 6.09, 18.966], [9.046, 6.066, 21.292], [7.574, 9.565, 22.681], [2.888, 2.55, 17.376], [10.44, 0.737, 19.423], [9.186, 4.354, 15.853], [8.718, 7.814, 23.104], [6.278, 4.319, 23.052], [6.322, 2.569, 21.095], [3.943, 4.503, 17.567], [2.324, 9.564, 22.682], [2.721, 9.589, 17.38], [10.509, 9.48, 17.44], [2.323, 6.065, 22.683], [4.91, 7.816, 21.582], [7.979, 9.455, 17.428], [2.452, 0.834, 19.233], [2.323, 2.565, 22.68], [1.028, 0.819, 23.054], [5.712, 2.622, 11.921], [10.161, 4.316, 21.58], [10.16, 7.818, 21.581], [1.027, 7.82, 23.057], [1.073, 2.57, 21.097], [10.488, 6.201, 17.466], [7.679, 0.768, 19.159], [9.148, 7.823, 17.946], [6.586, 6.068, 18.989], [3.796, 9.565, 21.292], [5.248, 6.273, 17.499], [9.182, 4.292, 17.821], [8.719, 0.815, 23.103], [2.446, 4.386, 19.068], [9.22, 0.849, 17.729], [7.664, 4.341, 19.198], [3.468, 7.813, 23.105], [3.795, 2.568, 21.291], [7.706, 7.81, 19.354], [9.045, 9.567, 21.292], [3.937, 0.8, 17.849], [3.469, 4.315, 23.106], [2.449, 7.848, 19.26], [10.159, 0.817, 21.579], [5.158, 7.858, 19.476], [6.574, 2.525, 18.932], [5.145, 0.781, 19.48], [4.909, 0.817, 21.58], [6.277, 0.82, 23.053], [1.074, 6.07, 21.098], [9.046, 2.567, 21.291], [6.277, 7.819, 23.056], [1.314, 9.598, 18.993], [1.074, 9.569, 21.096], [2.734, 6.206, 17.336], [3.856, 0.372, 14.787], [7.574, 6.065, 22.682], [6.324, 9.569, 21.098], [7.964, 6.174, 17.428], [10.475, 4.379, 19.443], [8.719, 4.315, 23.105], [1.427, 2.621, 18.974], [0.973, 2.722, 14.459], [1.19, 10.55, 15.206], [5.441, 2.091, 17.316], [10.54, 2.552, 17.574], [4.924, 8.005, 13.207], [4.25, 9.995, 12.979], [5.174, 4.264, 19.245], [2.194, 9.64, 12.427], [3.478, 2.838, 14.3], [11.048, 5.529, 14.762], [8.944, 4.906, 10.963], [9.147, 4.666, 13.336], [9.386, 2.734, 14.533], [4.487, 4.456, 15.682], [6.621, 0.311, 15.604], [8.032, 2.562, 17.5], [6.876, 5.267, 14.976]]}, "run_times": ["melt and quench of 2 cells with the learned potential PET-MAD, 64 runs (161 atoms): 2,278 to 5,481 s each on 4 vCPUs (AMD EPYC, Intel Xeon).", "r²SCAN relaxation in VASP, 127 runs (161 atoms): 1,347 to 9,140 s each on 16 vCPUs (AMD EPYC, Intel Xeon).", "HSE06 single point in VASP, 4 runs (161 atoms): 1,898 to 2,344 s each on 16 vCPUs (AMD EPYC)."]}